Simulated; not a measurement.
{"step": "(EtCp)* → cyclo[C(CH2CH3)CCHCHCH]* + H*", "abbreviations": {"EtCp": "ethylcyclopentadienyl, C7H9"}, "face": "Ru(10-15)", "about": "Part of a network of reactions for the thermal atomic layer deposition of Ru on itself. The slab was cut from the crystal at rev-vdW-DF2's lattice (a = 2.711, c = 4.276 Å), and is 7.2 Å thick, with its lowest 50% of atoms held. It has narrow (0001) terraces, between steps of both close-packed sorts. In rev-vdW-DF2's tests of this slab with Cl, CO and an adatom, a finer k-mesh than the energies' moved an energy of adsorption by up to 0.01 eV (0.6%), a wider cell (where the site was the same) by 0.01 eV (0.6%), and more held layers by 0.13 eV (7.0%), where the percentages are of those energies' mean size.", "method": "Plane-wave PAW DFT in our DFT code. rev-vdW-DF2 made the structures and vibrations, from starts that learned potentials proposed, and r²SCAN+rVV10, optB88-vdW and RPBE are single points on those structures. optB88-vdW is close kin to rev-vdW-DF2, so their agreement shows little, and RPBE has no dispersion, so it binds large fragments too weakly. A star marks what is adsorbed. Each fragment is alone in its cell on a clean face, where a film that grows is crowded and rough. Energies are electronic, with no zero-point energy unless they say so. The slab is Ru80, with its lowest 40 atoms held, in a cell of 1.35 nm² by 25 Å, with a dipole correction. Its k-mesh is 2×2 shifted for structures and 3×3 for energies, which are extrapolated from a Gaussian smearing of 0.2 eV. Each energy had a search for lower electronic states. rev-vdW-DF2's also tested for a magnet, and the other methods have spin only where it found one. Wavenumbers are with the slab held still, so by the reduced mass the stretch of a bond to one of its atoms is too low, by up to about half where that atom is much the lighter. Reactants and products are each at their lowest found, and apart, from runs that aren't among those timed here. Atoms count as bonded within 1.22 times the sum of their covalent radii plus 0.1 Å, and hollows of different stacking aren't told apart.", "search": "The learned potential PET-MAD began 18 scans and 40 guesses with the bonds half made, and refined the lowest, which it also tried at 24 other places. Another learned potential climbed from 32 copies of the lowest tops. DFT tried 2 of the lowest paths, and a lower one may exist. Moves between sites and conformers are taken to be faster than the step. One calculator jumped between all these structures, which is the likely cause of any warning on its trajectory's energy.", "known_errors": ["Against 15 barriers of small molecules on Ru, Rh, Ir and NiAl, derived from measurements (three are those of functionals that match molecular beams, one of them RPBE), the mean absolute error was 0.41 eV (46% of the mean size) in rev-vdW-DF2, 0.50 (55%) in r²SCAN+rVV10, 0.35 (39%) in optB88-vdW and 0.16 (18%) in RPBE. On average rev-vdW-DF2 put the 7 from the gas 0.56 eV (77%) too low, the 5 splittings on the surface 0.29 eV (31%) too low and the 3 recombinations 0.28 eV (22%) too high. In rev-vdW-DF2, 29 differences between them of over 0.2 eV (0.87 on average) were 58% off, and 86% had the right sign. So rev-vdW-DF2 missed our pass mark (0.2 eV and 25%, with differences under 50% off and 85% right in sign). RPBE met it. Trends between faces are barely tested. No measured case had a halogen, a precursor or a large ligand, or was on Mo or a silicide.", "A random 162 steps were searched again on PET-MAD alone, about three times as hard and from another seed. In rev-vdW-DF2 its top was over 0.1 eV lower (about 14% of a typical barrier) in 24, and that much higher in 11. Only 10 of the lower ones were converged saddles that lead to the products, and those were at most 0.5 eV lower.", "As a test of the program alone, VASP made r²SCAN+rVV10 single points on the same structures for 1099 steps of smaller fragments without spin. Its barriers differed from our DFT code's by a mean 0.004 eV (0.6% of their mean size), and by at most 0.03."], "outcome": "The top is a saddle that was converged on DFT's forces, with a negative curvature along its mode. DFT relaxations from its two sides gave the structures before and after it. Those could stop at 0.05 eV/Å, so either may be a shelf and no true minimum.", "top_above_the_reactants_eV": {"rev-vdW-DF2": 0.51, "r²SCAN+rVV10": 0.42, "optB88-vdW": 0.64, "RPBE": 0.92, "range": "0.50 eV, 80% of their mean size (0.22 eV without RPBE)"}, "reaction_energy_eV": {"rev-vdW-DF2": -0.24, "r²SCAN+rVV10": -0.42, "optB88-vdW": -0.11, "RPBE": 0.28, "range": "0.70 eV, 267% of their mean size (0.31 eV without RPBE)", "signs": "differ, but only by RPBE's"}, "rates": {"about": "By transition-state theory, at kT/h over the highest in free energy of the top and the two sides, with no tunnelling, diffusion or count of equivalent paths. Where two fragments meet, a constant is per site, and is to be multiplied by both coverages. The adsorbate's atoms vibrate harmonically on a rigid slab, with imaginary modes and those under 50 cm⁻¹ raised to that, which understates the entropy of what is loosely bound.", "°C": [200, 300, 400], "forward": {"rev-vdW-DF2_zero_point_change_to_the_top_eV": -0.2, "rev-vdW-DF2_prefactor_over_the_top_at_300_°C_per_s": "4.7e+12", "log10_rate_constant_per_s": {"rev-vdW-DF2": [9.3, 10.0, 10.4], "r²SCAN+rVV10": [10.2, 10.7, 11.1], "optB88-vdW": [7.9, 8.8, 9.5], "RPBE": [4.9, 6.3, 7.4], "range": [5.3, 4.4, 3.7], "range_without_RPBE": [2.3, 1.9, 1.6]}}, "backward": {"rev-vdW-DF2_zero_point_change_to_the_top_eV": 0.01, "rev-vdW-DF2_prefactor_over_the_top_at_300_°C_per_s": "1.2e+13", "log10_rate_constant_per_s": {"rev-vdW-DF2": [5.0, 6.5, 7.5], "r²SCAN+rVV10": [4.0, 5.6, 6.8], "optB88-vdW": [5.0, 6.5, 7.5], "RPBE": [6.2, 7.4, 8.3], "range": [2.2, 1.8, 1.5], "range_without_RPBE": [1.0, 0.9, 0.7]}}}, "in_rev-vdW-DF2": {"apart": {"(EtCp)*": "C to 1 Ru (×4); C to 2 Ru", "cyclo[C(CH2CH3)CCHCHCH]*": "C to 2 Ru (×2); C to 3 Ru; C to 1 Ru (×2)", "H*": "H to 2 Ru"}, "along_the_path": {"before": {"eV_against_the_top_on_the_structures_mesh": -0.14, "parting_C15–H16_Å": 1.17, "bonded": "C to 2 Ru (×3); C to 1 Ru (×2); H to 1 Ru"}, "top": {"eV_against_the_top_on_the_structures_mesh": 0.0, "parting_C15–H16_Å": 1.52, "bonded": "C to 2 Ru (×2); C to 1 Ru (×2); C to 3 Ru; H to 1 Ru"}, "after": {"eV_against_the_top_on_the_structures_mesh": -0.64, "parting_C15–H16_Å": 2.9, "bonded": "C to 2 Ru (×2); C to 1 Ru (×2); C to 3 Ru; H to 3 Ru"}}, "at_the_top": {"bonds_to_the_slab_Å": {"C8–Ru(s)": [2.43, 2.53], "C9–Ru(s)": [2.14], "C11–Ru(s)": [2.12], "C13–Ru(s)": [2.37, 2.48], "C15–Ru(s)": [2.05, 2.42, 2.48], "H16–Ru(s)": [1.68]}, "own_bonds_Å": {"C1–C5": 1.53, "C5–C8": 1.51, "C8–C9": 1.47, "C9–C11": 1.46, "C11–C13": 1.46, "C8–C15": 1.48, "C13–C15": 1.48}, "bader_charge_e": -0.64, "bader_charges_e": {"C1": 0.02, "C5": 0.07, "C8": -0.12, "C9": -0.15, "C11": -0.15, "C13": -0.17, "C15": -0.25}, "work_function_eV": {"clean": 4.87, "with_it": 4.28}, "d_band_centre_of_the_bonded_atoms_when_clean_eV": -1.45, "largest_move_of_a_slab_atom_Å": 0.14, "wavenumbers_cm-1": "824i 77 84 110 168 181 205 229 273 346 411 416 498 568 581 636 698 709 748 756 831 872 940 951 970 1004 1024 1054 1121 1168 1226 1241 1260 1275 1306 1345 1353 1436 1441 1787 2640 2917 2940 3003 3013 3022 3035 3051", "structure_Å": "C1 0.00 0.00 3.05; H2 -0.58 0.82 3.50; H3 -0.67 -0.87 2.95; H4 0.82 -0.27 3.73; C5 0.54 0.43 1.68; H6 1.16 1.34 1.76; H7 -0.34 0.76 1.08; C8 1.34 -0.67 1.01; C9 2.61 -1.03 1.65; H10 3.02 -0.43 2.47; C11 2.76 -2.49 1.63; H12 3.25 -3.04 2.44; C13 1.62 -3.03 0.90; H14 1.21 -4.02 1.14; C15 0.74 -1.92 0.50; H16 -0.67 -2.13 1.02; Ru(s) 1.20 -0.51 -1.41; Ru(s) 3.58 -0.28 -0.10; Ru(s) 3.88 -2.95 -0.11; Ru(s) 1.49 -3.23 -1.46; Ru(s) -0.95 -2.12 -0.64"}}, "run_times": ["a search for a fragment's poses with the learned potential PET-MAD (96 atoms): 765 s on 16 vCPUs (AMD EPYC).", "a search for a step's saddles with the learned potential PET-MAD (96 atoms): 704 s on 16 vCPUs (Intel Xeon).", "rev-vdW-DF2 search for a saddle and its ends in our DFT code, with the learned potential PET-MAD choosing the steps (96 atoms): 987 s on 16 vCPUs (AMD EPYC).", "rev-vdW-DF2 relaxation of a slab in our DFT code (80 atoms): 45 s on 16 vCPUs (AMD EPYC).", "rev-vdW-DF2 single point on a slab in our DFT code, with a search for lower electronic states, 3 runs (80 to 96 atoms): 31 to 696 s each on 16 vCPUs (AMD EPYC, Intel Xeon).", "r²SCAN+rVV10 single point on a slab in our DFT code, with a search for lower electronic states, 2 runs (80 to 96 atoms): 170 to 297 s each on 16 vCPUs (AMD EPYC).", "optB88-vdW single point on a slab in our DFT code, with a search for lower electronic states, 2 runs (80 to 96 atoms): 45 to 122 s each on 16 vCPUs (AMD EPYC, Intel Xeon).", "RPBE single point on a slab in our DFT code, with a search for lower electronic states, 2 runs (80 to 96 atoms): 39 to 166 s each on 16 vCPUs (AMD EPYC).", "searches for saddles and their ends with a learned potential, and not DFT (96 atoms): 24 s on one shared H100.", "rev-vdW-DF2 force constants of an adsorbate by finite differences in our DFT code, 3 runs (96 atoms): 924 to 3,211 s each on 16 vCPUs (AMD EPYC, Intel Xeon)."]}